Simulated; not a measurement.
{"formula": "CoPdCl4", "space_group": "C2/c", "property": "band gap", "method": {"name": "HSE06, without phonons or spin–orbit coupling", "program": "dft", "known_error": "In our tests on 44 magnetic insulators of 3d metals, HSE06 missed the measured gap, mostly an edge of absorption, by 0.7 eV on average, and was usually too wide."}, "notes": ["Whether the gap is direct is judged in the zone of the magnetic cell, which is twice as large as the crystal's primitive cell and folds its bands.", "Excitations within a partly filled d shell can absorb light far below this gap.", "The remaining notes are on the crystal's structure and ground state.", "r²SCAN+U+rVV10 can choose the wrong magnetic order, or give one to a crystal that really has none."], "values": {"band_gap_eV": 2.8, "gap_type": "indirect", "least_direct_gap_eV": 2.83, "sizes_of_the_largest_moments_within_atomic_spheres_μB": {"Co": 2.66}}, "structure": {"cell": {"a": 6.758, "b": 13.591, "c": 6.617, "beta": 118.3}, "sites": [["Co", "4e", 0, 0.0641, 0.25], ["Pd", "4e", 0, 0.5592, 0.25], ["Cl", "8f", 0.229, 0.0609, 0.6871], ["Cl", "8f", 0.2456, 0.1787, 0.2182]], "relaxed_in": "r²SCAN+U+rVV10 (U = 2.3 eV on Co)", "starting_structure": "a calculated one from the Alexandria database"}, "ground_state": {"method": "r²SCAN+U+rVV10", "program": "dft", "energy_above_hull_meV_per_atom": 49, "band_gap_eV": 1.44, "magnetic_order": "antiferromagnetic"}, "run_times": {"this_property": ["HSE06 single point with band energies (24 atoms, 18 k-points, bands at 9 k-points, spin-polarised): 57 s on 32 vCPUs (AMD EPYC)."]}}